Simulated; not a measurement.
{"formula": "Pr3Tl5", "space_group": "Cmcm", "property": "electric field gradients and quadrupole couplings", "method": {"name": "r²SCAN", "program": "our DFT code", "known_error": "In our tests on 74 crystals, 83 quadrupole couplings of various elements lay typically 10% from the measured ones, and within 25% four times in five, though small ones can be far off."}, "notes": ["The gradients are for atoms at rest. Vzz is the tensor's principal value of largest size. A site's number counts its element's sites in the structure's order.", "Spin–orbit coupling is left out, which can move the gradients at and beside Tl. In our tests it moved some heavy elements' by next to nothing, and Bi's in Bi₂Se₃ by over half.", "We haven't compared a gradient at Tl1, Tl2 and Tl3 with measurement, so the known error doesn't cover it.", "In our tests on five metals of lanthanides with 4f in the core, each relaxed in both codes, our DFT code's and VASP's gradients at atoms other than the lanthanide and Pt differed by up to a quarter, and small ones and their asymmetries by more.", "The remaining notes are on the crystal's structure and ground state.", "Pr is calculated as trivalent, with its 4f electrons held in the core, so their moment and levels are left out. Its PAW file is pslibrary's, regenerated with an added f projector that was set by agreement with VASP.", "The ground state's values with spin–orbit coupling are our DFT code's without it, plus the changes that VASP finds in r²SCAN, since our DFT code can't add it with our PAW files that hold 4f electrons in the core."], "caution": "Some of these results are doubtful; see the notes after them.", "structure": {"cell": {"a": 10.343, "b": 8.395, "c": 10.699}, "sites": [["Pr", "4c", 0, 0.1284, 0.25], ["Pr", "8e", 0.2971, 0, 0], ["Tl", "4c", 0, 0.5112, 0.25], ["Tl", "8f", 0, 0.1923, 0.5444], ["Tl", "8g", 0.215, 0.7928, 0.25]], "relaxed_in": "r²SCAN", "starting_structure": "a calculated one from the Materials Project"}, "values": {"sites": {"Pr1": {"Vzz_1e21_V_per_m2": null}, "Pr2": {"Vzz_1e21_V_per_m2": null}, "Tl1": {"Vzz_1e21_V_per_m2": -24.5, "asymmetry": 0.3, "Vzz_axis": "along c"}, "Tl2": {"Vzz_1e21_V_per_m2": 16.5, "asymmetry": 0.08, "Vzz_axis": "towards a neighbouring Tl"}, "Tl3": {"Vzz_1e21_V_per_m2": 22.7, "asymmetry": 0.11, "Vzz_axis": "towards a neighbouring Tl"}}}, "ground_state": {"method": "r²SCAN", "program": "our DFT code", "energy_above_hull_meV_per_atom": 0, "magnetic_order_without_4f_moments": "none"}, "notes_on_the_results": {"notes": ["In 10²¹ V/m², Vzz comes out as −0.31 (asymmetry 0.03) at Pr1 and +3.23 (asymmetry 0.86) at Pr2. That isn't given as a value, since the 4f electrons are frozen as a round shell, which leaves out their own gradient.", "By Löwdin's projections, Tl1's p orbital along the axis of Vzz holds 0.73 electrons, and the two across it 0.59 each on average; Tl2's p orbital along the axis of Vzz holds 0.62 electrons, and the two across it 0.74 each on average; Tl3's p orbital along the axis of Vzz holds 0.59 electrons, and the two across it 0.75 each on average. These counts move charge from anions to cations, so they compare only between sites with like neighbours, and to about 0.03 electron. In our tests an imbalance of under 0.2 electron followed the gradient poorly.", "Where the asymmetry is near 1, Vzz's sign and axis say little."]}, "run_times": {"this_property": ["Our DFT code, r²SCAN single point with electric field gradients, 2 runs (16 atoms): 12 s (192 k-points) and 27 s (384 k-points) on 16 vCPUs (AMD EPYC).", "Our DFT code, r²SCAN single point (16 atoms, 192 k-points): 17 s on 16 vCPUs (AMD EPYC).", "Together these used 15 vCPU-minutes."]}}